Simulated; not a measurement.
{"material": "amorphous Si₄₆H₃₅N₁₉ at 1.956 g/cm³", "family": "covalent amorphous films", "design": {"base": "Si", "second": "N", "second_percent": 19, "third": "H", "third_percent": 35, "fourth": null, "fourth_percent": 0, "packing": 84}, "nominal_atomic_percent": {"H": 35.0, "N": 19.0, "Si": 46.0}, "method": "One cell of this glass, which learned potentials quenched from the melt and DFT then relaxed. One cell's values scatter about the glass's. Springs hindered gas molecules from forming while it was hot, and where there is Si they also hinder any O from bonding to C or H. The density is an input. So fast a quench leaves far more dangling bonds than a real film has, and the composition may really crystallise or unmix. VASP then calculated the cells in r²SCAN+rVV10 at one k-point, without spin. A cell counts as relaxed if no force is over 0.15 eV/Å. A learned potential proposes how the ions follow a strain or a field, and directions in which it slides are pinned. That can leave one cell's modulus a fifth too high. The moduli are Voigt's averages, an upper bound. Neighbours are counted within 0.4 Å of the sum of their covalent radii but not across four-membered rings, and their means are over the atoms other than hydrogen. The mean bond length averages each kind of bond's median, and leaves out bonds to hydrogen. The formation energy is from the elements' crystals and molecules, whose runs had their own cutoff and k-meshes, with no correction. The electrons' responses are plain r²SCAN's. The spectrum is of independent electrons on a finer mesh, with the empty bands raised by HSE06's shift. The index is at 633 nm, from ε∞ in a finite field, with that spectrum's dispersion. A defect's absorption can pull a cell's index below √ε∞.", "check_against_measurements": {"summary": "Against measurements on deposited films, at their measured densities, this method's mean error, and its root-mean-square error in a change, were: Young's modulus 15% high and 31% (9 cases, and 4 with no value); index 31% high and 76% (10 cases, and 7 with no value); dielectric constant κ 4% low and 23% (13 cases, and 1 with no value). Over amorphous materials of all sorts, they were 1% high and 2% for 50 bond lengths, and 1% high and 13% for 53 coordination numbers. The index did no better than predicting no change. No formation energy or thermal conductivity was compared.", "properties": {"Young's modulus": {"bar": "missed, with an error in a change of 31%, against a bar of 22% and 143% for predicting no change", "least_change_taken_as_resolved": "37%"}, "dielectric constant κ": {"bar": "missed, with an error in a change of 23%, against a bar of 15% and 40% for predicting no change", "least_change_taken_as_resolved": "27%"}, "mean bond length": {"bar": "missed, with an error in a change of 2.7% among films, against a bar of 2% and 22% for predicting no change", "least_change_taken_as_resolved": "4%"}, "mean coordination number": {"bar": "missed, with an error in a change of 13% (15% among films), against a bar of 10% and 69% for predicting no change", "least_change_taken_as_resolved": "17%"}}, "failed": {"refractive index": "an error in a change of 76%, against a bar of 3.5% and 18% for predicting no change"}}, "atoms_in_the_cell": {"H": 45, "N": 25, "Si": 60}, "density_g_per_cm3": 1.956, "youngs_modulus_gpa": 57.719, "mean_coordination": 3.706, "mean_bond_length_angstrom": 2.016, "formation_energy_ev_per_atom": -0.221, "pressure_gpa": 0.568, "static_dielectric_constant": 7.889, "refractive_index": 2.69, "bulk_modulus_gpa": 33.848, "shear_modulus_gpa": 23.737, "electronic_dielectric_constant": 5.816, "hse06_gap_between_levels_at_gamma_ev": 1.205, "failures": [], "structure_from_the_learned_potential": {"cubic_cell_side_angstrom": 12.088, "positions_angstrom": {"H": [[2.572, 6.038, 9.976], [3.988, 0.707, 11.212], [6.768, 10.296, 3.54], [8.773, 7.398, 0.518], [7.768, 1.705, 4.245], [11.349, 9.676, 1.757], [0.418, 6.574, 10.04], [5.351, 8.336, 6.661], [12.011, 8.427, 8.961], [10.704, 10.058, 10.438], [4.026, 10.609, 9.634], [10.138, 11.519, 0.928], [0.439, 1.251, 7.284], [8.702, 10.098, 2.228], [11.04, 2.121, 4.978], [4.277, 3.659, 2.78], [2.024, 6.318, 7.885], [3.361, 5.78, 2.202], [5.923, 3.166, 4.507], [0.336, 2.445, 2.594], [0.191, 4.328, 6.3], [0.097, 4.994, 3.99], [2.236, 1.786, 3.809], [3.346, 11.019, 7.71], [9.935, 10.118, 4.466], [6.226, 9.347, 1.328], [1.971, 8.939, 10.86], [8.085, 11.793, 10.414], [3.756, 0.215, 5.277], [5.755, 6.548, 6.791], [8.084, 0.325, 1.86], [5.114, 11.241, 3.616], [10.055, 3.494, 3.715], [5.865, 1.085, 0.667], [8.04, 8.334, 3.401], [10.308, 1.698, 1.527], [9.761, 8.268, 2.226], [5.741, 4.342, 0.931], [5.906, 6.627, 0.392], [5.954, 1.66, 2.655], [9.58, 0.552, 3.849], [11.88, 8.479, 11.402], [10.539, 2.926, 7.724], [5.459, 1.125, 5.919], [9.467, 11.042, 8.627]], "N": [[1.398, 11.209, 5.995], [2.498, 11.125, 3.417], [0.466, 9.309, 4.018], [0.114, 0.145, 3.721], [5.883, 10.862, 11.357], [0.007, 7.226, 2.313], [0.654, 6.933, 5.781], [3.772, 9.757, 5.439], [5.624, 7.91, 4.107], [0.014, 10.934, 8.382], [9.645, 5.724, 2.392], [1.758, 9.539, 1.354], [4.122, 11.092, 1.082], [1.879, 0.65, 1.403], [4.078, 8.486, 0.148], [8.171, 4.982, 0.189], [7.676, 3.682, 2.547], [1.858, 8.884, 7.371], [10.359, 7.442, 4.584], [1.837, 6.775, 0.298], [10.994, 6.153, 0.025], [3.368, 6.975, 5.743], [9.374, 3.877, 9.917], [11.272, 9.171, 6.485], [10.72, 11.888, 6.102]], "Si": [[0.446, 3.728, 0.292], [6.174, 6.271, 3.508], [7.946, 8.67, 10.219], [2.021, 7.284, 6.771], [10.711, 11.146, 9.438], [6.575, 5.119, 9.178], [6.796, 2.528, 3.498], [10.72, 3.034, 9.194], [0.381, 6.101, 1.004], [8.499, 3.513, 11.394], [7.715, 5.457, 5.113], [5.434, 1.298, 9.147], [3.768, 3.518, 11.311], [10.823, 0.708, 4.616], [10.425, 7.158, 2.916], [10.285, 6.196, 7.588], [7.711, 10.697, 11.354], [4.163, 4.041, 6.951], [9.114, 7.158, 5.835], [2.665, 10.229, 6.68], [1.049, 10.912, 4.331], [8.987, 4.456, 3.411], [0.232, 9.303, 7.846], [10.032, 10.285, 5.947], [4.16, 5.067, 3.237], [5.064, 9.766, 0.528], [6.102, 3.181, 10.549], [2.961, 5.774, 11.391], [8.823, 5.251, 9.024], [0.145, 11.93, 6.972], [0.76, 3.723, 9.948], [2.331, 8.459, 0.121], [7.946, 9.236, 6.373], [8.744, 11.218, 1.284], [0.755, 5.264, 5.29], [5.446, 11.008, 9.517], [4.727, 1.813, 7.004], [6.2, 5.144, 6.907], [1.176, 1.269, 2.904], [2.52, 11.115, 1.716], [3.105, 5.273, 5.259], [4.939, 0.128, 0.06], [3.895, 11.137, 4.404], [9.404, 6.067, 0.682], [4.834, 7.084, 11.539], [0.406, 8.939, 2.313], [2.951, 3.674, 9.049], [3.095, 1.389, 8.654], [11.394, 7.203, 10.792], [7.003, 9.004, 4.216], [11.791, 8.204, 5.164], [4.533, 8.189, 5.437], [6.975, 4.92, 1.512], [2.023, 1.953, 0.189], [11.044, 1.096, 10.439], [9.668, 7.462, 9.399], [10.446, 2.418, 0.235], [6.648, 9.276, 8.376], [1.269, 1.384, 10.189], [6.073, 7.375, 9.63]]}}, "structure_relaxed_by_dft": {"cubic_cell_side_angstrom": 12.088, "positions_angstrom": {"H": [[2.476, 6.068, 9.993], [4.038, 0.795, 11.282], [6.752, 10.245, 3.457], [8.731, 7.379, 0.505], [7.754, 1.698, 4.319], [11.317, 9.699, 1.756], [0.417, 6.709, 10.075], [5.419, 8.273, 6.591], [12.011, 8.412, 8.981], [10.736, 10.071, 10.482], [3.983, 10.615, 9.719], [10.132, 11.509, 0.922], [0.458, 1.256, 7.296], [8.758, 10.092, 2.302], [11.043, 2.146, 4.995], [4.224, 3.67, 2.693], [1.992, 6.261, 7.853], [3.363, 5.859, 2.17], [5.888, 3.166, 4.542], [0.355, 2.505, 2.614], [0.131, 4.351, 6.229], [0.113, 4.994, 3.915], [2.257, 1.836, 3.871], [3.384, 10.943, 7.728], [9.912, 10.137, 4.453], [6.208, 9.312, 1.33], [1.892, 8.983, 10.854], [8.152, 11.771, 10.48], [3.838, 0.152, 5.323], [5.831, 6.55, 6.771], [8.085, 0.304, 1.893], [5.142, 11.162, 3.61], [10.057, 3.456, 3.71], [5.946, 1.093, 0.723], [8.061, 8.296, 3.388], [10.353, 1.67, 1.514], [9.735, 8.254, 2.179], [5.737, 4.309, 0.919], [5.859, 6.686, 0.404], [5.93, 1.641, 2.718], [9.589, 0.555, 3.847], [11.845, 8.544, 11.525], [10.487, 2.927, 7.681], [5.533, 1.113, 5.923], [9.475, 10.991, 8.644]], "N": [[1.429, 11.198, 6.014], [2.523, 11.131, 3.442], [0.459, 9.343, 4.012], [0.148, 0.187, 3.741], [5.888, 10.882, 11.374], [12.082, 7.25, 2.316], [0.68, 6.935, 5.705], [3.767, 9.691, 5.424], [5.626, 7.873, 4.05], [0.015, 10.915, 8.38], [9.641, 5.717, 2.394], [1.747, 9.584, 1.364], [4.134, 11.118, 1.105], [1.918, 0.705, 1.454], [4.038, 8.534, 0.121], [8.183, 4.931, 0.211], [7.658, 3.659, 2.581], [1.846, 8.844, 7.349], [10.345, 7.476, 4.577], [1.825, 6.81, 0.31], [10.995, 6.174, 0.042], [3.388, 6.919, 5.74], [9.38, 3.873, 9.926], [11.273, 9.173, 6.476], [10.76, 11.876, 6.083]], "Si": [[0.424, 3.734, 0.232], [6.162, 6.241, 3.463], [7.894, 8.651, 10.223], [2.016, 7.246, 6.748], [10.722, 11.131, 9.45], [6.594, 5.152, 9.165], [6.784, 2.515, 3.551], [10.691, 3.038, 9.148], [0.377, 6.114, 1.021], [8.508, 3.47, 11.384], [7.729, 5.489, 5.089], [5.421, 1.324, 9.15], [3.723, 3.56, 11.25], [10.833, 0.73, 4.621], [10.4, 7.169, 2.915], [10.298, 6.209, 7.601], [7.717, 10.658, 11.383], [4.19, 4.016, 6.895], [9.122, 7.166, 5.863], [2.679, 10.183, 6.685], [1.063, 10.934, 4.347], [9.0, 4.444, 3.417], [0.222, 9.275, 7.852], [10.029, 10.289, 5.937], [4.137, 5.072, 3.174], [5.052, 9.781, 0.541], [6.09, 3.202, 10.556], [2.928, 5.81, 11.388], [8.858, 5.332, 9.115], [0.167, 11.927, 6.982], [0.77, 3.656, 9.884], [2.293, 8.507, 0.109], [7.938, 9.25, 6.354], [8.745, 11.187, 1.323], [0.751, 5.263, 5.227], [5.402, 11.038, 9.537], [4.691, 1.747, 6.972], [6.232, 5.122, 6.881], [1.201, 1.333, 2.948], [2.531, 11.149, 1.74], [3.112, 5.225, 5.221], [4.981, 0.165, 0.116], [3.924, 11.086, 4.414], [9.394, 6.061, 0.672], [4.799, 7.118, 11.526], [0.383, 8.969, 2.311], [2.96, 3.655, 8.973], [3.096, 1.373, 8.662], [11.381, 7.291, 10.846], [7.01, 8.982, 4.178], [11.794, 8.215, 5.148], [4.551, 8.13, 5.41], [6.975, 4.868, 1.504], [2.008, 1.947, 0.169], [11.055, 1.103, 10.388], [9.658, 7.471, 9.442], [10.461, 2.371, 0.206], [6.63, 9.329, 8.376], [1.29, 1.296, 10.197], [6.01, 7.398, 9.615]]}}, "run_times": ["melt and quenches on learned NEPs in LAMMPS, and an anneal on PET-MAD-S 1.6, 6 runs (130 to 133 atoms): 3,449 to 21,379 s each on 4 vCPUs (AMD EPYC, Intel Xeon).", "r²SCAN+rVV10 relaxation in VASP, 6 runs (130 to 133 atoms): 388 to 1,487 s each on 16 vCPUs (AMD EPYC, Intel Xeon).", "r²SCAN response to a field in VASP, 4 runs (130 to 133 atoms): 673 to 2,766 s each on 16 vCPUs (AMD EPYC, Intel Xeon).", "r²SCAN response to a field in VASP (again, by damped steps, as the Born charges had missed their sum rule) (133 atoms): 8,099 s on 16 vCPUs (AMD EPYC).", "r²SCAN+rVV10 force constants in VASP, 4 runs (130 to 133 atoms): 930 to 1,354 s each on 16 vCPUs (AMD EPYC).", "r²SCAN+rVV10 elastic constants in VASP, 6 runs (130 to 133 atoms): 960 to 1,880 s each on 16 vCPUs (AMD EPYC, Intel Xeon).", "HSE06 levels in VASP, 4 runs (130 to 133 atoms): 108 to 184 s each on 16 vCPUs (AMD EPYC, Intel Xeon).", "r²SCAN optical spectrum in VASP, 4 runs (130 to 133 atoms): 377 to 761 s each on 16 vCPUs (AMD EPYC, Intel Xeon)."]}